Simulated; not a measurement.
{"material": "amorphous Hf₃₃La₃₀Al₂₉Si₈ oxide", "nominal_atomic_percent": {"Al": 10.72, "Hf": 12.2, "La": 11.09, "O": 63.03, "Si": 2.96}, "how_its_cells_were_made": "The learned potential PET-MAD-S 1.6 cooled 6 melts of about 100 atoms (starting temperature 3900 to 4500 K) at 86 to 99 K/ps, with its pressure corrected to DFT's, to 45% of their starting temperature, and then to 300 K in a few ps. VASP, in r²SCAN+rVV10 without spin, then relaxed each glass's atoms and volume at 0 K. Springs kept the hot anions from pairing. So fast a quench leaves more disorder than a real glass has, and the composition may really crystallise or unmix.", "cell": "Number 4 of 6. One cell's values scatter about the glass's.", "atoms_in_the_cell": {"Al": 10, "Hf": 12, "La": 12, "O": 63, "Si": 3}, "structure": {"method": "A learned potential's quench, last relaxed in r²SCAN+rVV10 by our DFT code.", "cubic_cell_side_angstrom": 11.06, "positions_angstrom": {"Al": [[3.33, 4.22, 5.64], [5.41, 11.04, 2.18], [6.06, 3.75, 6.68], [6.24, 0.82, 7.92], [7.18, 1.24, 10.81], [6.69, 8.29, 10.19], [7.38, 9.57, 3.71], [7.52, 5.68, 5.1], [9.89, 0.34, 2.0], [8.88, 8.81, 0.97]], "Hf": [[1.38, 5.53, 8.15], [7.51, 6.51, 2.07], [10.08, 10.65, 5.6], [1.88, 5.6, 2.77], [10.81, 4.84, 5.72], [10.3, 5.6, 0.04], [3.99, 3.39, 9.33], [6.96, 5.26, 10.06], [4.25, 10.84, 10.12], [0.48, 2.31, 3.45], [8.62, 3.14, 1.34], [0.83, 2.18, 7.35]], "La": [[9.76, 10.75, 8.92], [9.39, 7.18, 7.96], [10.5, 7.85, 3.62], [4.7, 3.7, 2.31], [8.77, 3.11, 8.29], [7.82, 1.98, 4.47], [2.07, 10.03, 2.16], [4.47, 7.45, 3.73], [1.67, 8.98, 6.89], [5.06, 6.84, 7.58], [3.04, 6.64, 10.8], [1.3, 2.14, 10.89]], "O": [[8.7, 1.07, 0.82], [9.59, 9.34, 7.1], [2.32, 4.57, 9.62], [6.0, 9.26, 4.73], [10.72, 1.85, 8.94], [4.4, 1.25, 2.92], [6.93, 2.9, 2.4], [5.85, 0.35, 0.48], [0.63, 0.22, 6.89], [0.51, 10.89, 10.5], [2.01, 7.67, 3.07], [0.37, 8.9, 8.92], [0.31, 6.64, 6.64], [0.39, 1.13, 1.78], [3.64, 5.78, 1.72], [5.83, 10.35, 7.19], [1.83, 3.51, 2.64], [1.82, 4.31, 6.48], [9.89, 0.68, 3.77], [6.8, 4.44, 8.12], [8.23, 9.15, 10.45], [8.5, 6.41, 3.82], [4.94, 1.36, 9.02], [8.86, 9.37, 4.54], [9.51, 7.18, 1.15], [4.39, 9.59, 2.39], [8.93, 5.35, 6.23], [3.99, 8.67, 6.13], [5.97, 5.8, 2.95], [3.83, 2.95, 0.12], [0.09, 2.81, 5.38], [1.0, 5.84, 0.99], [6.51, 2.07, 6.76], [7.55, 0.76, 9.13], [10.37, 3.61, 0.25], [9.1, 1.14, 6.52], [2.0, 0.93, 4.02], [3.8, 2.73, 4.88], [0.54, 9.43, 4.86], [6.2, 6.64, 5.7], [6.54, 6.92, 0.26], [10.84, 4.08, 7.73], [6.83, 4.06, 5.13], [10.12, 9.71, 1.78], [3.33, 5.41, 4.38], [4.44, 4.33, 7.01], [9.65, 3.13, 3.03], [7.54, 8.61, 2.2], [6.93, 0.09, 3.13], [8.9, 5.32, 9.49], [8.18, 5.04, 0.87], [4.92, 5.22, 9.76], [7.02, 7.16, 8.85], [3.0, 0.27, 0.43], [2.67, 10.09, 9.02], [2.41, 2.25, 8.53], [2.75, 6.98, 8.17], [0.21, 5.57, 3.95], [5.14, 9.02, 9.99], [7.3, 3.03, 10.58], [0.15, 6.35, 9.49], [4.16, 0.11, 5.32], [1.93, 8.71, 0.12]], "Si": [[1.39, 9.64, 9.97], [3.56, 1.24, 4.32], [5.04, 9.9, 5.86]]}}, "density": {"method": "The volume that VASP's r²SCAN+rVV10 gave after the learned potential's quench.", "known_error": "It was 4% from the measured density (root mean square) in 45 oxide glasses and dense films.", "g_per_cm3": 6.35}, "thermal_conductivity": {"method": "Calculated by the harmonic theory of Allen and Feldman, in r²SCAN+rVV10 without spin, by our plane-wave PAW DFT code. That relaxed the cell's atoms again at its volume, to 0.003 eV/Å, and found its force constants by perturbation theory, at 500 eV and Γ. They were interpolated to 4×4×4 wavevectors, with the long-ranged forces of the Born charges. A mode's diffusivity sums its couplings to the others by the heat flux, and we gave that sum's delta function a Gaussian's standard deviation of 1.1 meV, which is four spacings of the lower half of the modes. The modes have Bose–Einstein statistics, and the structure is frozen at every temperature. Anharmonicity, the long free paths of sound waves, any electrons' heat and a film's interfaces are left out.", "known_error": "It usually reads low, and it failed its check on films. For about 55 bulk oxide glasses at room temperature, it gave a median 0.8 of the measured value, and 0.65 to 1.1 for eight in ten. About a quarter of those were measured as diffusivities, which we multiplied by our own heat capacities. For 19 oxide and nitride films the median was 0.8 too, but that range was 0.5 to 1.6, and it predicted the changes between one laboratory's films no better than assuming none. In–Zn and In–Ga–Zn oxides read 0.45 to 0.75, and no oxide of Hf or Zr could be checked. Other temperatures are nearly unchecked, and the cold values can be much lower still, as Si₃N₄'s was at 100 K.", "at_300_k_w_per_m_k": 0.738, "along_x_y_and_z_at_300_k_w_per_m_k": [0.745, 0.738, 0.732], "by_temperature_w_per_m_k": {"100 K": 0.373, "150 K": 0.513, "200 K": 0.614, "250 K": 0.687, "300 K": 0.738, "400 K": 0.803, "500 K": 0.839, "600 K": 0.861}}, "dielectric_response": {"method": "Perturbation theory in r²SCAN+rVV10 by our DFT code, on a shifted 2×2×2 mesh, with the ions' part from the harmonic modes at Γ. One soft mode can dominate that part in a cell.", "known_error": "These weren't themselves checked against measurements. In 356 oxide cells both constants were a median 2% above those of a method in VASP, whose static constant erred by about 25% against measured oxides. That one was 1.6 to 1.8 times too high for five of nine films with much La or Zr, and only 0.4 to 0.6 of the four highest measured constants, those of Nb₂O₅, SrTa₂O₆, LaLuO₃ and a bismuth borate.", "electronic_dielectric_constant": 3.74, "static_dielectric_constant": 16.4, "mean_born_charges_e": {"Al": 2.83, "Hf": 4.7, "La": 4.13, "O": -2.29, "Si": 3.27}}, "run_times": ["r²SCAN+rVV10 relaxation, perturbation theory with a field and Allen–Feldman sums in our DFT code (100 atoms): 665 s on 16 vCPUs (AMD EPYC)."]}